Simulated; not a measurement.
{"formula": "EuC6", "space_group": "P6_3/mmc", "property": "altermagnetism and spin splitting", "method": {"name": "r²SCAN", "program": "dft", "known_error": "Its classing of a given order agreed with a second analysis for all 137 antiferromagnets in our tests, so it is as sure as the calculated order and structure."}, "notes": ["These values belong to the calculated collinear order, which may well not be the real one, and another order would have others.", "The remaining notes are on the crystal's structure and ground state.", "r²SCAN puts Eu's filled 4f levels too high, which narrows the gap of a compound of divalent Eu or closes it, and its volume can be 5% too small.", "r²SCAN can choose the wrong magnetic order in a metal."], "values": {"is_altermagnet": false, "largest_spin_moment_within_a_sphere_μB": 6.79}, "structure": {"cell": {"a": 4.316, "c": 9.551}, "sites": [["Eu", "2c", "1/3", "2/3", 0.25], ["C", "12i", 0.3335, 0, 0]], "relaxed_in": "r²SCAN", "starting_structure": "a calculated one from the Materials Project"}, "ground_state": {"method": "r²SCAN", "program": "dft", "energy_above_hull_meV_per_atom": 0, "magnetic_order": "antiferromagnetic"}, "notes_on_the_results": {"notes": ["In the calculated order, spins are parallel out to 4.32 Å, and opposed in half of the Eu–Eu pairs at 5.39 Å and in half at 6.90 Å. The real crystal's pattern can be another.", "It isn't an altermagnet, since a translation takes one spin's atoms to the other's, which makes the two spins' bands the same at every k-point. None of the orders that were searched is one."]}}